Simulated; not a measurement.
{"formula": "Tl3In2Br6", "space_group": "C2/m", "property": "relaxed structure and formation energy", "method": {"name": "r²SCAN+rVV10", "program": "our DFT code"}, "notes": ["DFT took every step of the relaxation. No distortion of lower symmetry was looked for, except any that an order of spins or orbitals brings, so the crystal may be unstable against one.", "The values with spin–orbit coupling rest on a further run, with no atom moved. All the others leave it out. In our tests on six compounds, our DFT code and VASP differed by 0.01 eV per atom on average in the coupling's effect on the formation energy.", "The hull is built from a list of measured and predicted phases of these elements, in the same method. Most of those were relaxed by a learned potential and then loosely by DFT, which in a few left the potential's cell as it was.", "Without spin–orbit coupling, which lowers free atoms of Tl, Pb, Bi and Po, the cohesive energy is too high.", "The states at the Fermi level are averaged over about 0.1 eV.", "A label such as Tl1 counts that element's sites, in the structure's order.", "The formation energy is relative to hcp Tl, fcc In and solid Br₂.", "Our list of phases has no other structure of this formula, so none was compared."], "structure": {"cell": {"a": 21.092, "b": 5.853, "c": 5.793, "beta": 93.54}, "sites": [["Tl", "2a", 0, 0, 0], ["Tl", "4i", 0.2111, 0, 0.8416], ["In", "4i", 0.4276, 0, 0.4813], ["Br", "4i", 0.0881, 0, 0.5126], ["Br", "4i", 0.2932, 0, 0.4071], ["Br", "4i", 0.4082, 0, 0.9663]], "relaxed_in": "r²SCAN+rVV10", "before_relaxation": {"source": "a calculated one from the Alexandria database", "space_group": "P-1", "cell": {"a": 5.889, "b": 5.899, "c": 12.464, "alpha": 79.65, "beta": 79.21, "gamma": 88.39}, "sites": [["Tl", "1a", 0, 0, 0], ["Tl", "2i", 0.2464, 0.2497, 0.6414], ["In", "2i", 0.4464, 0.4502, 0.133], ["Br", "2i", 0.0601, 0.5576, 0.8406], ["Br", "2i", 0.3645, 0.3802, 0.374], ["Br", "2i", 0.4397, 0.9457, 0.1599]]}}, "values": {"formation_energy_eV_per_atom": -0.865, "energy_above_hull_meV_per_atom": 51, "cohesive_energy_eV_per_atom": 2.8, "band_gap_eV": 0.0, "states_at_fermi_level_per_eV_per_atom": 0.1, "unenhanced_sommerfeld_coefficient_mJ_per_K2_per_mol_of_atoms": 0.23, "density_g_per_cm3": 6.15, "volume_Å3_per_atom": 32.45, "magnetic_order": "none", "formation_energy_with_spin_orbit_eV_per_atom": -0.816, "band_gap_with_spin_orbit_eV": 0.0, "states_at_fermi_level_with_spin_orbit_per_eV_per_atom": 0.1, "dimensions_of_bonding": 3, "is_polar": false, "nearest_neighbours_Å": {"In–Br": 2.84, "Tl–Br": 3.12}, "neighbours": {"Tl1": "8 Br (2 at 3.40, 2 at 3.47 and 4 at 3.51 Å) [TlBr₈ cube]", "Tl2": "5 Br at 3.12 to 3.61 Å and 2 Tl at 3.78 Å [3 more Br at 4.06 to 4.18 Å]", "In": "5 Br at 2.84 to 2.99 Å and 1 In at 3.05 Å", "Br1": "2 In at 2.95 Å and 3 Tl (1 at 3.12, 1 at 3.40 and 1 at 3.47 Å)", "Br2": "1 In at 2.84 Å and 4 Tl (1 at 3.14, 2 at 3.26 and 1 at 3.61 Å)", "Br3": "2 In at 2.86 and 2.99 Å (164° apart) and 2 Tl at 3.51 Å"}, "lowest_mixture_of_other_formulas": [{"formula": "TlInBr3", "space_group": "P-3", "share_of_atoms": 0.455, "formation_energy_eV_per_atom": -0.956, "structure_is_by_analogy": true}, {"formula": "TlBr", "space_group": "Pm-3m", "share_of_atoms": 0.364, "formation_energy_eV_per_atom": -0.954, "structure_is_from": "the Materials Project"}, {"formula": "InBr", "space_group": "Cmcm", "share_of_atoms": 0.182, "formation_energy_eV_per_atom": -0.741, "structure_is_from": "the Materials Project"}], "energy_above_that_mixture_meV_per_atom": 51}, "notes_on_the_results": {"notes": ["The crystal's relaxation began in space group P-1 with 11 atoms in the primitive cell, and ended within 0.03 Å of the higher symmetry of space group C2/m.", "Through its 8 Br, Tl1 shares edges with 4 Tl and 8 In, and corners with 4 Tl. Through its 5 Br, Tl2 shares edges with 4 Tl and 2 In, and corners with 6 Tl (Tl–Br–Tl 88 to 157°) and 2 In. Through its 5 Br, In shares edges with 6 Tl, and corners with 2 Tl and 4 In (In–Br–In 164 to 167°).", "No moments survive from a start with parallel spins."], "on_the_method": {"known_error": "On compounds with a large volume per atom in our tests, it missed measured formation enthalpies by 0.06 eV per atom and volumes by 1.7% on average. Its competing phases and elements may have used any of our builds. Put on one zero, their energies agreed within 0.13 meV per atom in nine of ten, but about one magnetic run in fifty ended in another state."}}, "run_times": {"relaxation_and_ground_state": ["The learned potential PET-MAD, first guess at the structure, which DFT may not use (11 atoms): 10 s on 4 vCPUs (AMD EPYC).", "Our DFT code, r²SCAN+rVV10 single point, 6 runs (11 atoms): from 4 s (60 k-points, light settings) to 8 s (60 k-points, spin-polarised, light settings) on 16 vCPUs (Intel Xeon), summing to 40 s.", "Our DFT code, r²SCAN+rVV10 relaxation, 8 runs (11 atoms): from 7 s (120 k-points, 2 steps) to 45 s (120 k-points, 16 steps) on 16 vCPUs, summing to 3.7 min.", "Our DFT code, r²SCAN+rVV10 single point with band energies (11 atoms, 140 k-points, bands at 346 k-points): 14 s on 16 vCPUs (Intel Xeon).", "Our DFT code, r²SCAN+rVV10 single point with density of states (11 atoms, 60 k-points, 480-point k-mesh for the density of states): 15 s on 16 vCPUs (Intel Xeon).", "Our DFT code, r²SCAN+rVV10+SOC single point with density of states (11 atoms, 60 k-points, 480-point k-mesh for the density of states): 42 s on 16 vCPUs (Intel Xeon).", "Together these used 90 vCPU-minutes."]}}